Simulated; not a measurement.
{"material": "amorphous SiO₂/largely crystalline HfO₂ with an oxide layer of 75% Mo and 25% P", "family": "dipole layers between amorphous silica and largely crystalline hafnia", "design": {"dopant": "Mo", "codopant": "P", "share": 25}, "added_cations_1e14_per_cm2": {"Mo": 5.44, "P": 1.81}, "method": "Learned potentials made this structure. NEP89 quenched the two films, and PET-MAD relaxed them, and then, with every mass set to 25 u, melted the middle of the stack at 5000 K, held it at 3200 K for 4.5 ps, cooled it to 1400 K in 9 ps and then to 100 K, and relaxed it. r²SCAN at 500 eV (PAW, Γ point, dipole correction) then relaxed it for up to 12 steps, towards 0.12 eV/Å. Atoms tagged 0 stayed where the potentials put them, and those tagged 2 moved as one body. The undoped stacks' and crystalline oxides' values were calculated beforehand in the DFT code, with the same PAW files. A threshold shift is the vacuum step of a blank, which is the same stack with a layer of HfO₂, less this stack's. In trials with P alone, no chain of bonds joined the silica to the hafnia in 3 of 16 cells. The shift of such a cell is that of two separate faces with the oxide between them, and not of a bonded gate stack.", "check_against_measurements": "This method missed its check: for six elements, differences between mean shifts were 0.32 V off, where 0.25 was allowed and predicting no change gives 0.44. That supports a large change's direction, and not its size. The other quantities are unchecked. No measured shift was compared for Mo. No measured shift was compared for P.", "limits": "There is no silicon channel, gate metal or fixed charge, and the layer was put at the interface by hand. The potentials have no explicit long-range electrostatics. PET-MAD's energies favour large dipoles more than r²SCAN's do, so it probably exaggerates differences between layers. The slab's free faces can set its gap. The melt's height is fixed by an assumed volume for each oxide, which the added thickness mostly repeats.", "note": "This is one small glass. Its step scatters from glass to glass by 0.6 to 1.2 V, depending on the layer, so only the mean of many is a prediction. A state's shares are as the DFT code divides it among the atoms, and another division would give other shares.", "zero_of_the_shifts": "The blank only adds HfO₂ to HfO₂, which should shift nothing, yet its vacuum step lies 0.26 ± 0.05 V from that of the stack with no layer, for an unknown cause. So the zero of these shifts is unsure by about that much, and those from the blank were mostly more negative than the measured ones. This layer's mean shift is negative from the blank and positive from the stack with no layer, so the calculation doesn't show which way it moves a threshold.", "r2SCAN": {"vacuum_step_hafnia_less_silica_eV": -0.343, "slab_gap_eV": 1.779, "highest_filled_state_shares": {"O": 0.95, "Si": 0.0, "Hf": 0.05, "Mo": 0.0, "P": 0.0}, "lowest_empty_state_shares": {"O": 0.39, "Si": 0.01, "Hf": 0.02, "Mo": 0.58, "P": 0.0}, "threshold_shift_V": -1.497, "largest_force_left_eV_per_angstrom": 0.284, "dopants": {"Mo": {"effective_coordination_number": 3.92, "oxygen_bond_angstrom": 1.793, "share_of_its_oxygens_on_Si": 0.25, "share_of_its_oxygens_on_Hf": 0.42}, "P": {"effective_coordination_number": 3.91, "oxygen_bond_angstrom": 1.544, "share_of_its_oxygens_on_Si": 0.25, "share_of_its_oxygens_on_Hf": 0.62}}, "Si_O_Si_bridges": 43, "oxygens_on_one_Si": 10, "O_O_bonds": 0}, "structure_from_the_learned_potentials": {"cell_angstrom": [10.5, 10.5, 31.0], "elements": "O Si O Si O O Si Si O Si O Si O O O O Si O O O O Si Si O O O Si O O O O O Si O O O O Si O O O O Si O O Si Si Si O O O Si O O Si O O O O O O Si Si O O O O O Si Si Si Si O Hf O O Hf O O O Hf Hf O O O Hf O Hf O Hf O O Hf O O O O Hf O O O O O Hf Hf O O Hf Hf O O Hf Hf O Hf O O Hf O O O O O O O O Hf O Hf O Hf O O O O O O Hf O O O Hf Hf Hf O Mo Mo O O O Mo O O O O P O O O O O Mo Mo O O O O P Mo O O O O O O", "tags": "0011100001111100010101111001100101010111011010111111001101100000000000111122222221121211112122221211111121212222222221211112222111221212111121111111111111111111111111111111111", "positions_angstrom": [[10.264, 2.8, 5.589], [2.263, 7.018, 7.133], [1.407, 2.965, 15.106], [7.114, 0.796, 12.334], [3.758, 7.261, 11.309], [3.798, 2.827, 8.378], [10.419, 5.594, 7.629], [8.931, 3.667, 6.098], [3.517, 6.931, 6.13], [8.086, 4.805, 10.584], [4.177, 0.943, 10.154], [3.61, 2.447, 9.927], [5.739, 7.528, 13.115], [5.383, 9.109, 10.831], [2.628, 7.058, 8.714], [5.298, 7.05, 7.954], [6.586, 6.3, 8.546], [8.627, 0.23, 12.441], [7.691, 7.498, 8.611], [9.036, 6.159, 10.529], [1.378, 5.684, 6.95], [10.146, 0.824, 12.326], [4.727, 8.29, 12.082], [5.214, 2.568, 19.061], [8.626, 3.318, 9.994], [4.754, 1.205, 6.437], [3.985, 2.627, 6.774], [6.705, 0.788, 10.769], [3.902, 9.354, 13.049], [5.816, 10.239, 8.408], [1.142, 0.468, 6.219], [1.419, 9.238, 15.583], [9.658, 3.0, 8.659], [4.664, 10.068, 15.376], [2.437, 2.69, 6.226], [4.189, 3.675, 10.878], [10.167, 6.987, 8.405], [6.606, 7.288, 14.492], [7.85, 4.683, 12.167], [6.08, 10.435, 13.294], [7.506, 3.908, 5.312], [0.458, 0.118, 11.133], [5.509, 0.002, 10.003], [3.308, 9.922, 7.529], [2.408, 3.797, 12.936], [5.055, 7.336, 6.367], [0.515, 9.394, 10.074], [9.053, 7.388, 9.48], [2.059, 5.465, 10.804], [7.035, 2.276, 12.946], [9.48, 8.834, 10.032], [6.558, 3.037, 14.273], [1.452, 8.335, 6.625], [1.031, 9.946, 8.626], [2.474, 6.979, 10.344], [2.066, 2.749, 10.447], [5.306, 8.948, 6.143], [1.416, 8.174, 10.662], [6.694, 5.438, 9.94], [5.923, 6.235, 5.501], [10.247, 4.506, 8.811], [1.723, 9.815, 7.204], [6.281, 4.722, 6.073], [6.855, 5.044, 7.562], [4.933, 3.802, 6.145], [8.547, 2.899, 7.48], [9.44, 5.187, 6.408], [0.447, 2.175, 8.074], [0.943, 2.064, 6.504], [4.836, 10.209, 7.102], [2.626, 4.036, 11.356], [8.394, 5.127, 13.612], [9.433, 7.918, 19.937], [2.6, 7.051, 21.581], [0.576, 6.456, 25.625], [0.57, 8.898, 25.687], [9.325, 2.51, 25.264], [2.321, 6.505, 23.666], [4.071, 6.455, 25.624], [2.322, 1.258, 23.682], [2.321, 7.751, 25.256], [3.328, 1.795, 18.032], [3.71, 2.498, 16.143], [9.322, 9.23, 23.873], [2.408, 5.74, 20.098], [5.824, 2.51, 25.264], [0.591, 7.765, 21.765], [2.185, 1.465, 21.615], [6.644, 2.01, 15.558], [9.108, 1.352, 21.46], [5.819, 6.509, 23.666], [2.509, 3.47, 18.858], [0.574, 5.092, 24.148], [2.322, 3.976, 23.867], [7.573, 8.898, 25.688], [0.573, 3.654, 25.683], [7.516, 2.365, 20.531], [9.322, 7.754, 25.257], [5.859, 0.576, 20.408], [9.213, 2.371, 15.154], [5.209, 2.962, 21.372], [10.047, 6.758, 17.098], [4.434, 7.986, 21.453], [9.339, 6.5, 21.558], [4.072, 10.344, 24.164], [9.711, 5.479, 19.66], [9.325, 6.506, 23.67], [5.624, 9.315, 17.126], [7.574, 10.346, 24.167], [5.824, 3.98, 23.869], [7.574, 1.212, 25.641], [2.323, 2.508, 25.265], [0.572, 10.344, 24.165], [9.326, 3.976, 23.865], [7.576, 5.092, 24.146], [0.576, 1.211, 25.641], [4.07, 8.896, 25.685], [4.042, 4.283, 20.149], [4.074, 1.21, 25.64], [4.12, 5.439, 21.992], [0.55, 0.121, 21.928], [0.205, 2.472, 20.839], [5.811, 8.907, 19.284], [5.824, 9.234, 23.877], [7.576, 3.655, 25.679], [5.823, 1.262, 23.682], [5.822, 7.752, 25.256], [0.63, 9.223, 18.251], [7.551, 9.393, 20.192], [3.724, 0.131, 21.988], [4.072, 5.092, 24.148], [2.321, 9.231, 23.874], [5.508, 5.676, 19.722], [9.323, 1.257, 23.684], [7.022, 0.28, 17.576], [7.571, 6.458, 25.619], [2.553, 3.379, 21.34], [4.124, 9.734, 20.19], [0.406, 5.156, 21.981], [9.291, 0.057, 19.918], [4.072, 3.653, 25.681], [0.964, 4.238, 20.249], [0.472, 9.232, 20.355], [5.915, 6.502, 21.526], [2.384, 8.637, 20.191], [0.004, 2.808, 14.078], [8.917, 6.759, 18.33], [5.897, 6.08, 15.466], [10.093, 2.48, 12.22], [3.931, 1.303, 13.669], [0.658, 10.159, 16.758], [9.939, 4.621, 13.801], [4.18, 10.413, 18.046], [6.711, 8.47, 15.555], [7.641, 5.367, 22.014], [5.996, 2.109, 20.384], [9.394, 0.129, 16.329], [4.788, 7.412, 17.482], [1.586, 1.123, 17.146], [7.508, 5.614, 17.784], [8.04, 6.665, 13.993], [8.05, 1.41, 16.652], [5.709, 5.914, 17.288], [7.476, 7.796, 21.361], [3.118, 5.001, 15.288], [2.634, 0.816, 19.784], [7.539, 4.239, 14.66], [4.588, 10.492, 13.915], [3.356, 3.476, 14.664], [0.382, 0.874, 13.784], [5.099, 3.687, 14.066], [8.524, 2.547, 17.775], [7.924, 8.237, 18.113], [7.813, 10.386, 21.999], [4.701, 4.581, 17.481]]}, "structure_after_r2SCAN": {"cell_angstrom": [10.5, 10.5, 31.0], "elements": "O Si O Si O O Si Si O Si O Si O O O O Si O O O O Si Si O O O Si O O O O O Si O O O O Si O O O O Si O O Si Si Si O O O Si O O Si O O O O O O Si Si O O O O O Si Si Si Si O Hf O O Hf O O O Hf Hf O O O Hf O Hf O Hf O O Hf O O O O Hf O O O O O Hf Hf O O Hf Hf O O Hf Hf O Hf O O Hf O O O O O O O O Hf O Hf O Hf O O O O O O Hf O O O Hf Hf Hf O Mo Mo O O O Mo O O O O P O O O O O Mo Mo O O O O P Mo O O O O O O", "tags": "0011100001111100010101111001100101010111011010111111001101100000000000111122222221121211112122221211111121212222222221211112222111221212111121111111111111111111111111111111111", "positions_angstrom": [[10.264, 2.8, 5.589], [2.263, 7.018, 7.133], [1.438, 3.107, 15.041], [7.186, 0.795, 12.274], [3.691, 7.22, 11.246], [3.798, 2.827, 8.378], [10.419, 5.594, 7.629], [8.931, 3.667, 6.098], [3.517, 6.931, 6.13], [8.081, 4.809, 10.56], [4.239, 0.974, 10.179], [3.598, 2.433, 9.913], [5.712, 7.474, 12.891], [5.347, 9.086, 10.727], [2.628, 7.058, 8.714], [5.298, 7.05, 7.954], [6.586, 6.3, 8.546], [8.663, 0.163, 12.484], [7.691, 7.498, 8.611], [9.027, 6.167, 10.515], [1.378, 5.684, 6.95], [10.203, 0.722, 12.432], [4.672, 8.274, 11.958], [4.925, 2.656, 18.505], [8.632, 3.316, 9.996], [4.754, 1.205, 6.437], [3.985, 2.627, 6.774], [6.808, 0.731, 10.699], [3.866, 9.373, 12.894], [5.816, 10.239, 8.408], [1.142, 0.468, 6.219], [1.171, 8.837, 14.913], [9.658, 3.0, 8.659], [4.531, 10.264, 15.17], [2.437, 2.69, 6.226], [4.069, 3.69, 10.881], [10.167, 6.987, 8.405], [6.541, 7.343, 14.298], [7.845, 4.697, 12.137], [6.002, 10.545, 13.132], [7.506, 3.908, 5.312], [0.502, 0.042, 11.208], [5.544, 0.008, 9.986], [3.308, 9.922, 7.529], [2.136, 3.692, 12.782], [5.055, 7.336, 6.367], [0.503, 9.39, 10.075], [9.052, 7.401, 9.472], [1.936, 5.438, 10.725], [7.208, 2.292, 12.841], [9.46, 8.861, 10.002], [6.644, 3.08, 14.125], [1.452, 8.335, 6.625], [1.031, 9.946, 8.626], [2.4, 6.948, 10.315], [2.011, 2.682, 10.319], [5.306, 8.948, 6.143], [1.349, 8.13, 10.643], [6.68, 5.432, 9.934], [5.923, 6.235, 5.501], [10.247, 4.506, 8.811], [1.723, 9.815, 7.204], [6.281, 4.722, 6.073], [6.855, 5.044, 7.562], [4.933, 3.802, 6.145], [8.547, 2.899, 7.48], [9.44, 5.187, 6.408], [0.447, 2.175, 8.074], [0.943, 2.064, 6.504], [4.836, 10.209, 7.102], [2.466, 3.992, 11.231], [8.388, 5.23, 13.553], [9.141, 8.141, 19.209], [2.272, 7.149, 20.934], [0.332, 6.683, 24.996], [0.326, 9.124, 25.058], [9.081, 2.736, 24.635], [2.077, 6.732, 23.037], [3.827, 6.682, 24.994], [2.078, 1.484, 23.053], [2.077, 7.978, 24.626], [3.044, 1.755, 17.544], [3.792, 2.641, 15.832], [9.078, 9.457, 23.244], [2.219, 5.849, 19.394], [5.58, 2.736, 24.635], [0.319, 8.024, 21.064], [1.886, 1.649, 21.007], [6.663, 2.05, 15.406], [8.905, 1.545, 20.861], [5.575, 6.736, 23.037], [2.193, 3.462, 18.268], [0.33, 5.319, 23.519], [2.078, 4.202, 23.238], [7.329, 9.125, 25.06], [0.329, 3.881, 25.054], [7.278, 2.493, 19.881], [9.078, 7.98, 24.628], [5.583, 0.73, 19.922], [9.279, 2.511, 14.984], [5.038, 3.2, 20.772], [9.645, 6.782, 16.443], [4.077, 8.161, 21.024], [9.108, 6.753, 20.936], [3.828, 10.571, 23.536], [9.514, 5.656, 19.088], [9.081, 6.732, 23.041], [5.532, 9.35, 16.824], [7.33, 10.572, 23.538], [5.58, 4.207, 23.24], [7.33, 1.439, 25.012], [2.079, 2.734, 24.636], [0.328, 10.571, 23.536], [9.082, 4.202, 23.236], [7.332, 5.319, 23.517], [0.332, 1.437, 25.012], [3.827, 9.123, 25.056], [3.811, 4.413, 19.52], [3.83, 1.437, 25.011], [3.909, 5.621, 21.328], [0.287, 0.305, 21.312], [-0.027, 2.717, 20.339], [5.585, 8.913, 18.998], [5.58, 9.461, 23.248], [7.332, 3.881, 25.05], [5.579, 1.488, 23.053], [5.578, 7.979, 24.626], [0.364, 9.425, 17.455], [7.372, 9.598, 19.653], [3.445, 0.37, 21.374], [3.828, 5.318, 23.519], [2.078, 9.457, 23.245], [5.347, 5.931, 19.132], [9.079, 1.483, 23.055], [7.014, 0.254, 17.484], [7.327, 6.684, 24.99], [2.368, 3.54, 20.704], [3.858, 9.818, 19.722], [0.299, 5.448, 21.34], [9.115, 0.253, 19.324], [3.828, 3.88, 25.052], [0.745, 4.413, 19.609], [0.303, 9.465, 19.608], [5.684, 6.819, 20.968], [2.166, 8.67, 19.493], [0.068, 3.007, 13.966], [8.595, 6.758, 17.749], [5.856, 6.203, 15.298], [10.197, 2.362, 12.22], [3.796, 1.36, 13.364], [0.554, 10.099, 15.819], [9.962, 4.772, 13.699], [4.089, 10.516, 17.717], [6.542, 8.673, 15.152], [7.39, 5.605, 21.375], [5.754, 2.243, 19.822], [9.136, 0.063, 15.75], [4.526, 7.578, 17.046], [1.769, 0.834, 16.24], [7.305, 5.464, 17.416], [8.021, 6.767, 13.86], [8.043, 1.331, 16.454], [5.441, 6.047, 17.128], [7.332, 8.031, 20.89], [3.232, 5.084, 14.787], [2.095, 0.773, 19.184], [7.557, 4.312, 14.593], [4.5, 10.584, 13.694], [3.424, 3.492, 14.328], [0.407, 0.772, 13.901], [5.179, 3.643, 13.739], [8.799, 2.39, 17.509], [7.368, 8.066, 17.496], [7.591, 10.606, 21.383], [4.268, 4.828, 17.182]]}, "run_times": ["melt and quench of 2 cells with the learned potential PET-MAD, 64 runs (175 atoms): 2,249 to 5,786 s each on 4 vCPUs (AMD EPYC, Intel Xeon).", "r²SCAN relaxation, 127 runs (175 atoms): 171 to 1,363 s each on 16 vCPUs (AMD EPYC, Intel Xeon).", "HSE06 single point, 3 runs (175 atoms): 626 to 751 s each on 16 vCPUs (AMD EPYC).", "r²SCAN relaxation (175 atoms): 1,046 s on 16 vCPUs (Intel Xeon)."]}